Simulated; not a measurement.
{"fragment": "SiBr3N(CH3)2", "formula": "SiC2H6NBr3", "face": "TaSi₂(10-12)", "about": "Part of a network of reactions for the thermal atomic layer deposition of TaSi2 on itself. The slab was cut from the crystal at rev-vdW-DF2's lattice (a = 4.800, c = 6.586 Å), and is 7.6 Å thick, with its lowest 52% of atoms held and Si outermost. In rev-vdW-DF2 it had the lowest surface energy of 24 endings of 6 low-index faces that aren't polar, each in its smallest cell, at chemical potentials midway between those of the film's equilibria with its two neighbouring solids. In rev-vdW-DF2's tests of this slab with Cl, CO and an adatom, a finer k-mesh than the energies' moved an energy of adsorption by up to 0.009 eV (0.6%), a wider cell (where the site was the same) by 0.01 eV (0.7%), and more held layers by 0.06 eV (3.8%), where the percentages are of those energies' mean size.", "method": "Plane-wave PAW DFT. rev-vdW-DF2 made the structures and vibrations, from starts that learned potentials proposed, and r²SCAN+rVV10, optB88-vdW and RPBE are single points on those structures. optB88-vdW is close kin to rev-vdW-DF2, so their agreement shows little, and RPBE has no dispersion, so it binds large fragments too weakly. A star marks what is adsorbed. Each fragment is alone in its cell on a clean face, where a film that grows is crowded and rough. Energies are electronic, with no zero-point energy unless they say so. The slab is Ta27Si60, with its lowest 45 atoms held, in a cell of 1.53 nm² by 27.5 Å, with a dipole correction. Its k-mesh is 2×2 shifted for structures and 3×3 shifted for energies, which are extrapolated from a Gaussian smearing of 0.2 eV. Each energy had a search for lower electronic states. rev-vdW-DF2's also tested for a magnet, and the other methods have spin only where it found one. Free molecules and solids were relaxed in rev-vdW-DF2 too, in cells and meshes of their own, and each method has one cutoff for them and the slab. Atoms count as bonded within 1.22 times the sum of their covalent radii plus 0.1 Å, and hollows of different stacking aren't told apart. Wavenumbers are with the slab held still, so by the reduced mass the stretch of a bond to one of its atoms is too low, by up to about half where that atom is much the lighter.", "search": "The learned potential PET-MAD relaxed 112 starts, which were made by bringing the free molecule down onto the face, so a form that lies behind a barrier isn't among them. It then tried 96 changes to the lowest. Another learned potential relaxed 144 more starts. DFT relaxed 5 of the proposed structures.", "known_errors": ["Against 9 binding energies of H, O and small molecules on Ru, Rh and Ir, derived from measurements, the mean absolute error was 0.33 eV (29% of the mean size) in rev-vdW-DF2, 0.49 (43%) in r²SCAN+rVV10, 0.33 (29%) in optB88-vdW and 0.29 (25%) in RPBE. In rev-vdW-DF2, all of them were too strong. RPBE's error is mostly that of NH₃ and two alkanes, which it binds too weakly or not at all. In rev-vdW-DF2, 7 differences between them of over 0.2 eV (0.61 on average) were 25% off, and 100% had the right sign. So rev-vdW-DF2 missed our pass mark (0.2 eV and 25%, with differences under 50% off and 85% right in sign). Trends between faces are barely tested. No measured case had a halogen, a precursor or a large ligand, or was on Mo or a compound.", "A random 75 early fragments were searched again, about three times as hard and from another seed. In rev-vdW-DF2 that found a state over 0.1 eV lower (3% of a mean formation energy) in 6 of them, by at most 0.8 eV. The larger ones among them had had about 50 to 65 starts on PET-MAD, where later ones have 112."], "adsorption_energy_eV": {"reaction": "SiBr3N(CH3)2(g) → SiBr3N(CH3)2*", "rev-vdW-DF2": -0.8, "r²SCAN+rVV10": -0.81, "optB88-vdW": -0.92, "RPBE": 0.41, "range": "1.33 eV, 181% of their mean size (0.12 eV without RPBE)", "signs": "differ, but only by RPBE's"}, "formation_energy_eV": {"reaction": "2 CH4(g) + NH3(g) + SiH4(g) + 3 HBr(g) → SiBr3N(CH3)2* + 6 H2(g)", "rev-vdW-DF2": -1.75, "r²SCAN+rVV10": -1.67, "optB88-vdW": -1.99, "RPBE": 0.34, "range": "2.33 eV, 162% of their mean size (0.32 eV without RPBE)", "signs": "differ, but only by RPBE's"}, "desorption": {"about": "Whole, by detailed balance with an ideal gas, assuming that every collision sticks with no barrier, on 15 sites a nm². It may react sooner. The adsorbate's atoms vibrate harmonically on a rigid slab, with imaginary modes and those under 50 cm⁻¹ raised to that, which understates the entropy of what is loosely bound.", "°C": [200, 300, 400], "rev-vdW-DF2_zero_point_change_on_adsorbing_eV": 0.02, "free_energy_of_adsorption_at_10_Pa_eV": {"rev-vdW-DF2": [0.65, 0.94, 1.23], "r²SCAN+rVV10": [0.64, 0.93, 1.21], "optB88-vdW": [0.53, 0.82, 1.11]}, "log10_rate_constant_per_s": {"rev-vdW-DF2": [10.6, 11.9, 12.8], "r²SCAN+rVV10": [10.4, 11.8, 12.7], "optB88-vdW": [9.3, 10.8, 11.9], "range": [1.3, 1.1, 0.9]}, "unbound_at_this_structure_or_too_weakly_bound_for_a_rate_in": ["RPBE"]}, "in_rev-vdW-DF2": {"bonded": "no bond to the slab", "bonds_to_the_slab_Å": "none, and the nearest contact is 2.72 Å", "own_bonds_Å": {"C1–N5": 1.48, "N5–C6": 1.48, "N5–Si10": 1.75, "Si10–Br11": 2.21, "Si10–Br12": 2.21, "Si10–Br13": 2.23}, "bader_charge_e": 0.01, "bader_charges_e": {"C1": 0.29, "N5": -1.41, "C6": 0.29, "Si10": 2.64, "Br11": -0.65, "Br12": -0.65, "Br13": -0.64}, "work_function_eV": {"clean": 4.94, "with_it": 4.59}, "largest_move_of_a_slab_atom_Å": 0.08, "wavenumbers_cm-1": "14 18 24 35 39 43 92 101 130 142 154 160 221 229 256 288 343 395 473 495 652 917 1024 1072 1109 1124 1223 1387 1411 1418 1433 1434 1453 2901 2913 2959 2974 3026 3031", "poses_and_their_eV_above_it_on_the_structures_mesh": [["no bond to the slab", 0.0], ["no bond to the slab", 0.06]], "structure_Å": "C1 0.00 0.00 2.70; H2 -0.71 -0.51 2.03; H3 -0.16 -0.37 3.73; H4 1.02 -0.25 2.37; N5 -0.23 1.46 2.61; C6 -1.63 1.78 2.96; H7 -1.87 1.49 3.99; H8 -2.30 1.24 2.27; H9 -1.81 2.86 2.83; Si10 0.98 2.44 3.40; Br11 2.99 1.85 2.67; Br12 0.61 4.57 2.94; Br13 0.90 2.15 5.61"}, "run_times": ["a search for a fragment's poses with the learned potential PET-MAD (100 atoms): 1,297 s on 16 vCPUs (Intel Xeon).", "relaxations with a learned potential, and not DFT (100 atoms): 30 s on one shared H100.", "rev-vdW-DF2 relaxation of a slab, 6 runs (87 to 100 atoms): 36 to 1,094 s each on 16 vCPUs (AMD EPYC, Intel Xeon).", "rev-vdW-DF2 single point on a slab, with a search for lower electronic states, 3 runs (87 to 100 atoms): 43 to 578 s each on 16 vCPUs (AMD EPYC).", "r²SCAN+rVV10 single point on a slab, with a search for lower electronic states, 2 runs (87 to 100 atoms): 198 to 309 s each on 16 vCPUs (AMD EPYC).", "optB88-vdW single point on a slab, with a search for lower electronic states, 2 runs (87 to 100 atoms): 71 to 106 s each on 16 vCPUs (AMD EPYC).", "RPBE single point on a slab, with a search for lower electronic states, 2 runs (87 to 100 atoms): 67 to 145 s each on 16 vCPUs (AMD EPYC, Intel Xeon).", "rev-vdW-DF2 force constants of an adsorbate by finite differences in the DFT code, 3 runs (100 atoms): 955 to 1,965 s each on 16 vCPUs (AMD EPYC, Intel Xeon)."]}